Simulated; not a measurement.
{"formula": "CaIF", "space_group": "P4/nmm", "property": "relaxed structure and formation energy", "method": {"name": "r²SCAN+rVV10", "program": "dft", "known_error": "On layered crystals in our tests, it missed measured formation enthalpies by 0.08 eV per atom and volumes by 1.9% on average; but in 131 F-rich crystals, r²SCAN+rVV10, mostly without a U, made every volume smaller than the measured one, by 6% on average. Its competing phases and elements may have used any of our builds. Put on one zero, their energies agreed within 0.13 meV per atom in nine of ten, but about one magnetic run in fifty ended in another state."}, "notes": ["A learned potential took the relaxation's first steps, and DFT finished it. No distortion of lower symmetry was looked for, except any that an order of spins or orbitals brings, so the crystal may be unstable against one.", "The values with spin–orbit coupling rest on a further run, with no atom moved. All the others leave it out.", "The hull is built from a list of measured and predicted phases of these elements, in the same method. Most of those were relaxed by a learned potential and then loosely by DFT, which in a few left the potential's cell as it was.", "The formation energy is relative to fcc Ca, solid I₂ and F₂ molecules.", "Our list of phases has no other structure of this formula, so none was compared.", "The gap of a halide in r²SCAN+rVV10 is typically 25 to 35% too narrow, by our tests.", "With spin–orbit coupling a gap in r²SCAN+rVV10 is usually too narrow, so it needn't be nearer the real one than the gap without."], "structure": {"origin_choice": 2, "cell": {"a": 3.989, "c": 8.998}, "sites": [["Ca", "2c", 0.25, 0.25, 0.139], ["I", "2c", 0.25, 0.25, 0.6789], ["F", "2a", 0.75, 0.25, 0]], "relaxed_in": "r²SCAN+rVV10", "before_relaxation": {"source": "a calculated one, made by putting other elements into a structure from the Materials Project or the Crystallography Open Database and relaxing it with the learned potential PET-OMat", "space_group": "P4/nmm", "origin_choice": 2, "cell": {"a": 4.035, "c": 9.548}, "sites": [["Ca", "2c", 0.25, 0.25, 0.134], ["I", "2c", 0.25, 0.25, 0.6906], ["F", "2a", 0.75, 0.25, 0]]}}, "values": {"formation_energy_eV_per_atom": -3.086, "energy_above_hull_meV_per_atom": 0, "cohesive_energy_eV_per_atom": 4.6, "band_gap_eV": 4.62, "gap_is_direct": false, "least_direct_gap_eV": 4.71, "density_g_per_cm3": 4.31, "volume_Å3_per_atom": 23.86, "magnetic_order": "none", "formation_energy_with_spin_orbit_eV_per_atom": -3.076, "band_gap_with_spin_orbit_eV": 4.38, "least_direct_gap_with_spin_orbit_eV": 4.38, "dimensions_of_bonding": 2, "is_polar": false, "nearest_neighbours_Å": {"Ca–F": 2.35, "Ca–I": 3.26}, "neighbours": {"Ca": "4 F at 2.35 Å and 4 I at 3.26 Å [CaF₄I₄ square antiprism]", "I": "4 Ca at 3.26 Å", "F": "4 Ca at 2.35 Å"}, "shortest_distances_of_other_pairs_Å": {"Ca–Ca": 3.77}, "lowest_mixture_of_other_formulas": [{"formula": "CaF2", "space_group": "Fm-3m", "share_of_atoms": 0.5, "formation_energy_eV_per_atom": -4.289, "structure_is_from": "the Materials Project"}, {"formula": "CaI2", "space_group": "P-3m1", "share_of_atoms": 0.5, "formation_energy_eV_per_atom": -1.849, "structure_is_from": "the Materials Project"}], "energy_above_that_mixture_meV_per_atom": -17}, "notes_on_the_results": {"notes": ["Through its 4 I and 4 F, Ca shares faces with 4 Ca, edges with 4 Ca, and corners with 4 Ca.", "The strongest bonds, judged by their lengths, form layers, and the shortest contact between those is I–I at 4.28 Å.", "The relaxed crystal is itself among the listed phases, one built by analogy with a form of SrIF.", "No moments survive from a start with parallel spins.", "The band gap is indirect, from a point near k = (0.38, 0, 0) to Γ. The least direct gap lies at Γ. Here k is in the reciprocal axes of the conventional cell."]}, "run_times": {"relaxation_and_ground_state": ["The learned potential PET-MAD, first guess at the structure, which DFT may not use (6 atoms): 10 s on 4 vCPUs (AMD EPYC).", "r²SCAN+rVV10 single point, 2 runs (6 atoms): 5 s (75 k-points) and 7 s (64 k-points, spin-polarised) on 4 vCPUs (AMD EPYC).", "r²SCAN+rVV10 relaxation, 2 runs (6 atoms): 6 s (294 k-points, 2 steps) and 11 s (64 k-points, 7 steps) on 4 vCPUs (AMD EPYC).", "r²SCAN+rVV10 single point with band energies, 2 runs (6 atoms, 64 k-points): 6 s (bands at 10 k-points) and 11 s (bands at 64 k-points) on 4 vCPUs (AMD EPYC).", "r²SCAN+rVV10+SOC single point with band energies (6 atoms, 75 k-points, bands at 11 k-points): 11 s on 4 vCPUs (AMD EPYC).", "r²SCAN+rVV10+SOC single point with band energies (6 atoms, 75 k-points, with a search for the band edges over many further k-points): 5 s on 16 vCPUs (AMD EPYC).", "Together these used 5.8 vCPU-minutes."]}}